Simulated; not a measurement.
{"material": "amorphous Hf₅₇Sr₄₃ oxide", "nominal_atomic_percent": {"Hf": 22.18, "O": 61.09, "Sr": 16.73}, "how_its_cells_were_made": "The learned potential PET-MAD-S 1.6 cooled 6 melts of about 99 atoms (starting temperature 4300 to 4500 K) at 95 to 99 K/ps, with its pressure corrected to DFT's, to 45% of their starting temperature, and then to 300 K in a few ps. VASP, in r²SCAN+rVV10 without spin, then relaxed each glass's atoms and volume at 0 K. Springs kept the hot anions from pairing. So fast a quench leaves more disorder than a real glass has, and the composition may really crystallise or unmix.", "cell": "Number 1 of 6. One cell's values scatter about the glass's.", "atoms_in_the_cell": {"Hf": 22, "O": 61, "Sr": 17}, "structure": {"method": "A learned potential's quench, last relaxed in r²SCAN+rVV10 by our DFT code.", "cubic_cell_side_angstrom": 11.258, "positions_angstrom": {"Hf": [[6.02, 8.42, 0.66], [6.19, 5.52, 7.51], [10.87, 1.46, 6.21], [6.15, 8.47, 6.28], [7.44, 3.34, 5.15], [9.28, 3.83, 2.37], [5.71, 2.35, 8.06], [1.31, 3.6, 3.57], [3.65, 9.01, 3.48], [8.98, 3.66, 8.47], [7.31, 8.43, 9.02], [3.42, 6.13, 1.85], [9.15, 0.77, 3.44], [10.97, 7.28, 9.33], [6.02, 3.39, 2.18], [1.12, 10.32, 8.97], [2.31, 9.76, 0.64], [8.06, 9.07, 3.19], [1.01, 5.2, 11.23], [4.22, 2.91, 5.27], [1.6, 0.37, 3.35], [7.49, 0.34, 6.35]], "O": [[0.52, 6.99, 5.3], [8.23, 4.49, 6.62], [2.39, 8.1, 1.97], [8.13, 4.83, 3.86], [4.19, 9.06, 11.25], [7.89, 7.93, 1.52], [5.38, 8.52, 8.16], [0.1, 8.76, 8.03], [2.89, 6.05, 11.21], [7.54, 7.07, 7.48], [0.79, 10.67, 1.72], [3.33, 10.71, 2.28], [10.9, 0.16, 4.2], [10.83, 10.98, 10.17], [9.93, 8.67, 3.4], [5.53, 1.67, 1.45], [7.63, 2.32, 3.09], [10.77, 4.38, 3.68], [1.57, 3.42, 10.53], [5.3, 6.65, 1.35], [9.54, 0.01, 6.7], [4.29, 4.21, 1.57], [2.39, 0.05, 10.53], [6.93, 4.2, 8.96], [5.14, 2.12, 9.91], [1.62, 2.13, 2.24], [10.7, 2.97, 7.48], [3.76, 2.36, 7.16], [6.9, 9.9, 10.5], [0.93, 0.35, 7.32], [8.43, 10.79, 1.96], [4.39, 5.47, 8.37], [9.88, 1.96, 2.01], [7.75, 1.98, 7.61], [10.98, 6.87, 0.09], [5.77, 3.83, 6.49], [7.74, 10.78, 4.46], [5.73, 0.4, 7.58], [1.65, 5.1, 2.07], [1.24, 8.77, 10.45], [3.74, 6.99, 3.75], [1.21, 5.92, 9.18], [1.03, 2.08, 4.88], [7.52, 9.75, 7.3], [9.03, 2.0, 5.16], [5.37, 6.63, 5.96], [4.81, 9.51, 5.16], [9.13, 2.33, 9.98], [10.42, 4.45, 0.88], [7.49, 4.16, 1.09], [9.76, 5.49, 9.0], [6.49, 7.11, 10.31], [2.13, 9.93, 4.51], [2.75, 4.26, 4.87], [7.54, 7.95, 4.79], [3.52, 1.35, 4.28], [5.69, 9.12, 2.6], [2.87, 9.72, 8.24], [6.15, 1.64, 5.33], [9.18, 8.26, 9.78], [5.59, 3.92, 4.05]], "Sr": [[3.36, 2.05, 0.45], [3.35, 11.15, 6.42], [3.34, 7.55, 9.33], [4.7, 10.72, 9.53], [8.62, 6.02, 11.16], [0.01, 1.75, 0.09], [10.14, 9.35, 0.64], [5.58, 0.26, 3.36], [0.28, 6.98, 2.95], [7.58, 1.27, 0.3], [1.81, 3.67, 8.18], [2.8, 6.48, 5.91], [5.24, 4.92, 10.6], [8.98, 0.0, 8.97], [6.18, 6.36, 3.64], [11.15, 9.35, 5.64], [9.4, 6.28, 5.65]]}}, "density": {"method": "The volume that VASP's r²SCAN+rVV10 gave after the learned potential's quench.", "known_error": "It was 4% from the measured density (root mean square) in 45 oxide glasses and dense films.", "g_per_cm3": 7.44}, "thermal_conductivity": {"method": "Calculated by the harmonic theory of Allen and Feldman, in r²SCAN+rVV10 without spin, by our plane-wave PAW DFT code. That relaxed the cell's atoms again at its volume, to 0.003 eV/Å, and found its force constants by perturbation theory, at 500 eV and Γ. They were interpolated to 4×4×4 wavevectors, with the long-ranged forces of the Born charges. A mode's diffusivity sums its couplings to the others by the heat flux, and we gave that sum's delta function a Gaussian's standard deviation of 0.94 meV, which is four spacings of the lower half of the modes. The modes have Bose–Einstein statistics, and the structure is frozen at every temperature. Anharmonicity, the long free paths of sound waves, any electrons' heat and a film's interfaces are left out.", "known_error": "It usually reads low, and it failed its check on films. For about 55 bulk oxide glasses at room temperature, it gave a median 0.8 of the measured value, and 0.65 to 1.1 for eight in ten. About a quarter of those were measured as diffusivities, which we multiplied by our own heat capacities. For 19 oxide and nitride films the median was 0.8 too, but that range was 0.5 to 1.6, and it predicted the changes between one laboratory's films no better than assuming none. In–Zn and In–Ga–Zn oxides read 0.45 to 0.75, and no oxide of Hf or Zr could be checked. Other temperatures are nearly unchecked, and the cold values can be much lower still, as Si₃N₄'s was at 100 K.", "at_300_k_w_per_m_k": 0.711, "along_x_y_and_z_at_300_k_w_per_m_k": [0.698, 0.702, 0.733], "by_temperature_w_per_m_k": {"100 K": 0.399, "150 K": 0.523, "200 K": 0.61, "250 K": 0.67, "300 K": 0.711, "400 K": 0.76, "500 K": 0.787, "600 K": 0.803}}, "dielectric_response": {"method": "Perturbation theory in r²SCAN+rVV10 by our DFT code, on a shifted 2×2×2 mesh, with the ions' part from the harmonic modes at Γ. One soft mode can dominate that part in a cell.", "known_error": "These weren't themselves checked against measurements. In 356 oxide cells both constants were a median 2% above those of a method in VASP, whose static constant erred by about 25% against measured oxides. That one was 1.6 to 1.8 times too high for five of nine films with much La or Zr, and only 0.4 to 0.6 of the four highest measured constants, those of Nb₂O₅, SrTa₂O₆, LaLuO₃ and a bismuth borate.", "electronic_dielectric_constant": 3.85, "static_dielectric_constant": 18.8, "mean_born_charges_e": {"Hf": 4.69, "O": -2.4, "Sr": 2.54}}, "run_times": ["r²SCAN+rVV10 relaxation, perturbation theory with a field and Allen–Feldman sums in our DFT code (100 atoms): 857 s on 16 vCPUs (AMD EPYC)."]}